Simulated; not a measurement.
{"formula": "C10H16N2O4", "space_group": "P2_1/c", "property": "Bader charges", "method": {"name": "r²SCAN+rVV10, with Bader's analysis of the density", "program": "our DFT code", "known_error": "In our tests on over 100 crystals, our DFT code's and VASP's mean charges of an element differed by 0.01 e in the median, and by about 0.3 e at most, in perchlorates, where our DFT code's match a calculation with all the electrons."}, "notes": ["Sites are numbered by element in the order of the structure's list, and are given only where an element's atoms differ by 0.05 e or more.", "A Bader charge is not an oxidation state: in a salt it's usually smaller, and in an alloy it also counts how the atoms share the space.", "Our own script averages the atoms' charges, and gives any maximum of the density on a bond between two like atoms of a non-metal or metalloid to those atoms.", "The remaining notes are on the crystal's structure and ground state.", "In a crystal of molecules, the gap in r²SCAN+rVV10 was typically 35 to 45% narrower than by G₀W₀ in our tests."], "structure": {"cell": {"a": 4.962, "b": 5.232, "c": 21.865, "beta": 102.72}, "sites": [["C", "4e", 0.0533, 0.1956, 0.04], ["C", "4e", 0.103, 0.5629, 0.1848], ["C", "4e", 0.1897, 0.1686, 0.9914], ["C", "4e", 0.289, 0.7957, 0.1911], ["C", "4e", 0.4411, 0.6789, 0.639], ["H", "4e", 0.0643, 0.0746, 0.3569], ["H", "4e", 0.0115, -0.0452, 0.7256], ["H", "4e", 0.1025, 0.1456, 0.5723], ["H", "4e", 0.1701, 0.5283, 0.6915], ["H", "4e", 0.2208, 0.1104, 0.6811], ["H", "4e", 0.3442, 0.1955, 0.484], ["H", "4e", 0.299, -0.0301, 0.8912], ["H", "4e", 0.4421, 0.7945, 0.2356], ["O", "4e", 0.3914, -0.022, 0.854], ["O", "4e", 0.413, 0.6744, 0.0948], ["N", "4e", 0.1365, 0.5267, 0.4514]], "relaxed_in": "r²SCAN+rVV10", "starting_structure": "a measured one from the Crystallography Open Database"}, "values": {"mean_charges_e": {"C": 0.55, "H": 0.13, "O": -1.24, "N": -1.31}, "charges_of_unlike_sites_e": {"C1": 0.55, "C2": 0.0, "C3": 0.55, "C4": 0.01, "C5": 1.65, "H1": 0.03, "H2": 0.02, "H3": 0.14, "H4": 0.04, "H5": 0.01, "H6": 0.13, "H7": 0.63, "H8": 0.05}, "mean_basin_volumes_Å3": {"C": 8.5, "H": 5.7, "O": 17.5, "N": 14.5}}, "ground_state": {"method": "r²SCAN+rVV10", "program": "our DFT code", "energy_above_hull_meV_per_atom": 155, "magnetic_order": "none"}, "notes_on_the_results": {"notes": ["The remaining notes are on the crystal's structure and ground state.", "Its volume ends 10% smaller and its cell's c ends 7% shorter than in the measured structure from which it began. The calculation leaves out thermal and zero-point expansion."]}, "run_times": {"this_property": ["Our DFT code, r²SCAN+rVV10 single point with Bader charges (64 atoms, 72 k-points): 23 s on 16 vCPUs (AMD EPYC)."]}}